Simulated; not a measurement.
{"formula": "LaPuNIBr2", "space_group": "C2/m", "property": "band gap", "method": {"name": "HSE06, without phonons or spin–orbit coupling", "program": "dft", "known_error": "We have no test on such magnets, and in our tests on four magnetic dioxides of actinides HSE06 missed the measured gap by 0.3 eV on average."}, "notes": ["Whether the gap is direct is judged in the zone of the magnetic cell, which is twice as large as the crystal's primitive cell and folds its bands.", "Spin–orbit coupling, which is left out, splits a partly filled f shell, and may change this gap markedly.", "The remaining notes are on the crystal's structure and ground state.", "A partly filled 5f shell has several states in r²SCAN, and a calculation can end in one that is up to 0.1 eV per atom above the lowest, with another gap and another ranking of the magnetic orders.", "r²SCAN puts the filled 5f levels of plutonium too high and the empty ones too low, so the real gap may be much wider than r²SCAN's, as it was by 1.5 to 2 eV in our tests of three dioxides.", "r²SCAN+rVV10 can choose the wrong magnetic order, or give one to a crystal that really has none."], "caution": "The crystal's structure or ground state is in some doubt; see the notes after the results.", "values": {"band_gap_eV": 2.42, "gap_type": "direct", "least_direct_gap_eV": 2.42, "band_gap_with_spin_orbit_eV": null}, "structure": {"cell": {"a": 16.736, "b": 4.126, "c": 11.434, "beta": 118.33}, "sites": [["La", "4i", 0.1292, 0, 0.277], ["Pu", "4i", 0.4148, 0, 0.0434], ["N", "4i", 0.4324, 0, 0.8578], ["I", "4i", 0.3532, 0, 0.4824], ["Br", "4i", 0.061, 0, 0.7546], ["Br", "4i", 0.2257, 0, 0.1102]], "relaxed_in": "r²SCAN+rVV10", "starting_structure": "a calculated one from the Open Quantum Materials Database"}, "ground_state": {"method": "r²SCAN+rVV10", "program": "dft", "energy_above_hull_meV_per_atom": 11, "band_gap_eV": 0.81, "band_gap_with_spin_orbit_eV": 0.62, "magnetic_order": "antiferromagnetic"}, "notes_on_the_results": {"notes": ["HSE06 with spin–orbit coupling isn't set up here for magnets. The change that the coupling makes in r²SCAN+rVV10 would leave a gap of 2.23 eV, but what it does to this partly filled shell there needn't hold in HSE06.", "The remaining notes are on the crystal's structure and ground state.", "The crystal's strongest bonds, judged by their lengths, formed layers before its relaxation, and now form a three-dimensional network.", "The ground state's moments on plutonium are the spins alone, without the orbital moments that spin–orbit coupling brings. The real moments on plutonium, and their order, may be quite different, or they may vanish."]}, "run_times": {"this_property": ["HSE06 single point with band energies (24 atoms, 12 k-points, bands at 6 k-points, spin-polarised): 34 min on 32 vCPUs (Intel Xeon).", "PBEsol+U single point, 2 runs (24 atoms, 4 k-points, spin-polarised): 25 s to 7.5 min each on 4 vCPUs (Intel Xeon).", "PBEsol+U search for the lowest filling of the orbitals (24 atoms, 4 k-points, spin-polarised, light settings): 4.3 min on 4 vCPUs (Intel Xeon).", "HSE06 single point with band energies, with its SCF unconverged, 2 runs (24 atoms, 12 k-points, bands at 6 k-points, spin-polarised): 8.4 to 14 min each on 32 vCPUs (Intel Xeon).", "Together these used 31 vCPU-hours."]}}